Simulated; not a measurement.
{"material": "P6₃/mmc PtSn(10-10) on P4/nmm HfSiS(001)", "family": "joints between two conductors", "design": {"substrate": "HfSiS", "film": "PtSn", "fit": 1}, "method": "One abrupt interface between two stoichiometric slabs in vacuum, at 0 K, with the film strained to the substrate. Indices are on the axes of each space group's standard setting. Each crystal was relaxed beforehand in r²SCAN+rVV10 in VASP. The learned potential PET-MAD ranked its faces and endings, and with D3 chose the arrangement, and but for magnetic metals and some other magnets set the film's thinning and inner displacements and each slab's far face, which DFT holds as they are. r²SCAN+rVV10 in our DFT code (PAW, 480 eV, dipole correction) relaxed up to 6 Å on each side of the interface, and the same atoms of each slab alone, for up to three pairs of endings. The values are those of the pair with the highest work of separation less the cost of its two cuts, which is the potential's less what the bare slabs gain in DFT.", "check_against_measurements": {"summary": "The works were compared with published values for 30 pairs. The 6 pairs of solid elements, whose values rest on estimated surface energies, were 0.27 J/m² off (root mean square), but the 24 of a metal on a carbide, nitride or boride, mostly measured as liquid drops and then raised by 28% (the median by which the solid metals' calculated surface energies exceed their liquids' measured surface tensions), were 1.3 J/m² too high on average, and their differences hardly beat predicting none (1.15 against 1.26 J/m²). The work functions of 41 faces, nearly all of elements, were 0.31 eV off, and 0.11 eV too low on average. Works between other compounds, and the distance, are unchecked. About a fifth of the library was added after this comparison: most of its magnets, ordered alloys and semimetals, every crystal of over 24 atoms, and those with Pr, Nd or a noble gas.", "properties": {"work of separation": {"bar": "missed, with an error in a change of 1.18 J/m², against a bar of 0.45 and 1.44 for predicting no change", "least_change_taken_as_resolved": "1.45 J/m²"}, "contact potential": {"bar": "missed, with an error in a change of 0.41 eV, against a bar of 0.30 and 0.82 for predicting no change", "least_change_taken_as_resolved": "0.45 eV"}}}, "warnings": ["Nothing tests how far the two crystals would react in time, or whether this interface could be grown. Other faces, endings or oxygen contents can give very different values."], "caution": "Some of these results are doubtful; see the notes after them.", "substrate": {"formula": "HfSiS", "space_group": "P4/nmm", "lattice_lengths_A": [3.515, 3.515, 7.999], "face": "(001)", "cells_in_the_ending": 1, "outer_planes_before_relaxing": "S, Hf at 0.9 Å", "on_the_relaxed_bare_face": "each element's outermost atom lies at a depth of 0.0 Å for S, 1.0 Å for Hf and 3.1 Å for Si", "bare_work_function_eV": 4.72}, "film": {"formula": "PtSn", "space_group": "P6_3/mmc", "lattice_lengths_A": [4.128, 4.128, 5.466], "face": "(10-10)", "cells_in_the_ending": 1, "outer_planes_before_relaxing": "Sn, Pt₂ at 1.2 Å, Sn at 2.4 Å", "on_the_relaxed_bare_face": "each element's outermost atom lies at a depth of 0.0 Å for Sn and 1.3 Å for Pt", "note": "The lattice lengths are the unstrained crystal's, and the bare levels the strained film's.", "bare_work_function_eV": 4.58}, "fit": "6 cells of PtSn(10-10) on 10 of HfSiS(001), with [1-210] along [120], in 123.5 Å² and 216 atoms; the film is strained by −4.2% and −4.8% in the plane and +5.5% along its normal", "values": {"work_of_separation_J_per_m2": 0.48, "shortest_distance_across_A": 2.64, "contact_potential_eV": -0.13}, "standard_errors": {}, "definitions": {"work_of_separation_J_per_m2": "The energy to part the interface into two relaxed slabs, with the film still strained.", "shortest_distance_across_A": "The shortest distance between an atom of the substrate and one of the film.", "contact_potential_eV": "The film's work function less the substrate's, on the bare faces that join."}, "search": ["the learned potential PET-MAD, with D3's dispersion, relaxed 32 placings, and has a work of separation of 0.57 J/m² for this one", "HfSiS ends, before relaxing and in one cell of its face, in S, Hf at 0.9 Å", "PtSn ends, before relaxing and in one cell of its face, in Sn, Pt₂ at 1.2 Å, Sn at 2.4 Å"], "other_endings": [], "bonding": "shortest distance across 2.64 Å (Sn–S, the film's atom first); contacts within 1.17 times their covalent radii and 0.7 Å of both atoms' shortest: Sn–S 2.4 per nm² at 2.64–2.79 Å, Sn–Hf 2.4 per nm² at 3.30–3.46 Å", "structure": {"cell_A": [[3.515, 7.03, 0.0], [-14.059, 7.03, 0.0], [0.0, 0.0, 44.8]], "symbols": "S Hf Si Si Hf S S Hf Si Si Hf S S Hf Si Si Hf S S Hf Si Si Hf S S Hf Si Si Hf S S Hf Si Si Hf S S Hf Si Si Hf S S Hf Si Si Hf S S Hf Si Si Hf S S Hf Si Si Hf S S Hf Si Si Hf S S Hf Si Si Hf S S Hf Si Si Hf S S Hf Si Si Hf S S Hf Si Si Hf S S Hf Si Si Hf S S Hf Si Si Hf S S Hf Si Si Hf S S Hf Si Si Hf S S Hf Si Si Hf S Sn Pt Pt Sn Sn Pt Pt Sn Sn Pt Pt Sn Sn Pt Pt Sn Sn Pt Pt Sn Sn Pt Pt Sn Sn Pt Pt Sn Sn Pt Pt Sn Sn Pt Pt Sn Sn Pt Pt Sn Sn Pt Pt Sn Sn Pt Pt Sn Sn Pt Pt Sn Sn Pt Pt Sn Sn Pt Pt Sn Sn Pt Pt Sn Sn Pt Pt Sn Sn Pt Pt Sn Sn Pt Pt Sn Sn Pt Pt Sn Sn Pt Pt Sn Sn Pt Pt Sn Sn Pt Pt Sn Sn Pt Pt Sn", "substrate_atoms": 120, "positions_from_the_learned_potential_A": [[-8.79, 7.03, 7.24], [-10.54, 8.79, 8.22], [-10.55, 7.03, 10.33], [-8.79, 8.79, 10.33], [-8.79, 7.03, 12.45], [-10.54, 8.79, 13.34], [-8.79, 7.03, 15.27], [-10.54, 8.79, 16.16], [-10.55, 7.03, 18.29], [-8.79, 8.79, 18.29], [-8.77, 7.05, 20.39], [-10.6, 8.74, 21.36], [-8.79, 10.55, 7.24], [-10.54, 12.3, 8.22], [-10.55, 10.55, 10.33], [-8.79, 12.3, 10.33], [-8.79, 10.54, 12.45], [-10.54, 12.3, 13.34], [-8.79, 10.54, 15.27], [-10.54, 12.3, 16.16], [-10.54, 10.54, 18.29], [-8.79, 12.29, 18.29], [-8.81, 10.53, 20.44], [-10.57, 12.31, 21.42], [-5.27, 3.52, 7.24], [-7.03, 5.27, 8.22], [-3.52, 10.55, 10.33], [-5.27, 5.27, 10.33], [-5.27, 3.51, 12.45], [-7.03, 5.27, 13.34], [-5.27, 3.51, 15.27], [-7.03, 5.27, 16.16], [-7.02, 3.52, 18.29], [-5.27, 5.27, 18.3], [-5.25, 3.53, 20.45], [-7.06, 5.29, 21.41], [-5.27, 7.03, 7.24], [-7.03, 8.79, 8.22], [-7.03, 7.03, 10.33], [-5.27, 8.79, 10.33], [-5.27, 7.03, 12.45], [-7.03, 8.79, 13.34], [-5.27, 7.03, 15.27], [-7.03, 8.79, 16.16], [-7.03, 7.03, 18.29], [-5.28, 8.79, 18.29], [-5.27, 7.02, 20.42], [-7.01, 8.78, 21.39], [-5.27, 10.55, 7.24], [-10.54, 5.27, 8.22], [-7.03, 10.55, 10.33], [-8.79, 5.27, 10.33], [-5.27, 10.54, 12.45], [-7.03, 12.3, 13.34], [-5.27, 10.54, 15.27], [-7.03, 12.3, 16.16], [-7.04, 10.55, 18.3], [-8.79, 5.28, 18.29], [-5.26, 10.54, 20.39], [-10.54, 5.29, 21.35], [-1.76, 3.52, 7.24], [-3.51, 5.27, 8.22], [-3.52, 3.52, 10.33], [-1.76, 5.27, 10.33], [-1.76, 3.51, 12.45], [-3.51, 5.27, 13.34], [-1.76, 3.51, 15.27], [-3.51, 5.27, 16.16], [-3.52, 3.52, 18.29], [-1.76, 5.27, 18.29], [-1.79, 3.51, 20.39], [-3.47, 5.3, 21.42], [-1.76, 7.03, 7.24], [-3.51, 8.79, 8.22], [-3.52, 7.03, 10.33], [-1.76, 8.79, 10.33], [-1.76, 7.03, 12.45], [-3.51, 8.79, 13.34], [-1.76, 7.03, 15.27], [-3.51, 8.79, 16.16], [-3.52, 7.03, 18.29], [-1.76, 8.8, 18.29], [-1.76, 7.05, 20.38], [-3.5, 8.79, 21.31], [-12.3, 7.03, 7.24], [0.0, 1.76, 8.22], [3.51, 7.03, 10.33], [-12.3, 8.79, 10.33], [-12.3, 7.03, 12.45], [0.0, 1.76, 13.34], [-12.3, 7.03, 15.27], [0.0, 1.76, 16.16], [3.51, 7.03, 18.28], [-12.31, 8.79, 18.29], [-12.32, 7.01, 20.38], [-0.0, 1.76, 21.35], [1.76, 3.52, 7.24], [0.0, 5.27, 8.22], [-0.0, 3.52, 10.33], [1.76, 5.27, 10.33], [1.76, 3.51, 12.45], [0.0, 5.27, 13.34], [1.76, 3.51, 15.27], [0.0, 5.27, 16.16], [-0.0, 3.52, 18.29], [1.76, 5.27, 18.28], [-12.27, 10.55, 20.38], [0.01, 5.27, 21.33], [1.76, 7.03, 7.24], [-3.51, 1.76, 8.22], [-0.0, 7.03, 10.33], [-1.76, 1.76, 10.33], [1.76, 7.03, 12.45], [-3.51, 1.76, 13.34], [1.76, 7.03, 15.27], [-3.51, 1.76, 16.16], [-0.0, 7.03, 18.28], [-1.76, 1.76, 18.28], [1.77, 7.03, 20.37], [0.02, 8.77, 21.41], [-5.63, 10.33, 37.56], [-9.46, 5.66, 36.25], [-7.08, 4.47, 36.24], [-5.05, 5.65, 34.93], [-8.27, 5.07, 33.88], [-6.8, 10.92, 32.54], [-4.46, 9.75, 32.54], [-5.93, 3.9, 31.2], [-5.63, 10.34, 30.14], [-9.45, 5.67, 28.81], [-7.11, 4.49, 28.79], [-5.05, 5.65, 27.44], [-8.35, 5.13, 26.42], [-6.82, 10.82, 25.15], [-4.39, 9.91, 25.08], [-5.65, 3.71, 23.73], [-0.94, 7.99, 37.56], [-4.77, 3.31, 36.25], [-2.4, 2.13, 36.24], [-0.36, 3.3, 34.93], [-3.58, 2.72, 33.88], [-2.12, 8.58, 32.54], [0.22, 7.41, 32.54], [-1.24, 1.55, 31.2], [-0.95, 8.0, 30.14], [-4.77, 3.31, 28.79], [-2.42, 2.14, 28.78], [-0.37, 3.3, 27.47], [-3.68, 2.74, 26.37], [-2.21, 8.41, 25.1], [0.21, 7.45, 25.1], [-1.19, 1.53, 23.87], [-10.32, 12.68, 37.56], [-0.08, 0.97, 36.25], [-11.77, 6.81, 36.24], [-9.73, 7.99, 34.93], [-12.96, 7.41, 33.88], [2.57, 6.24, 32.54], [-9.15, 12.09, 32.54], [-10.61, 6.24, 31.2], [-10.32, 12.68, 30.14], [-0.08, 0.97, 28.81], [-11.79, 6.84, 28.77], [-9.71, 8.01, 27.43], [-12.97, 7.45, 26.41], [2.59, 6.22, 25.07], [-9.12, 12.15, 25.13], [-10.48, 6.17, 23.96], [-7.39, 6.82, 37.56], [-7.7, 9.17, 36.25], [-5.33, 7.98, 36.24], [-3.29, 9.16, 34.93], [-6.51, 8.58, 33.88], [-8.56, 7.41, 32.54], [-6.22, 6.24, 32.54], [-4.17, 7.41, 31.2], [-7.39, 6.83, 30.14], [-7.67, 9.16, 28.78], [-5.33, 7.98, 28.79], [-3.3, 9.17, 27.45], [-6.42, 8.51, 26.38], [-8.47, 7.53, 25.03], [-6.31, 6.05, 25.05], [-4.47, 7.53, 23.83], [-2.7, 4.47, 37.56], [-3.01, 6.83, 36.25], [-0.64, 5.64, 36.24], [1.4, 6.82, 34.93], [-1.83, 6.24, 33.88], [-3.87, 5.07, 32.54], [-1.53, 3.89, 32.54], [0.52, 5.07, 31.2], [-2.7, 4.48, 30.14], [-2.99, 6.82, 28.78], [-0.64, 5.65, 28.81], [1.41, 6.83, 27.46], [-1.77, 6.17, 26.43], [-3.83, 5.16, 25.08], [-1.6, 3.83, 25.08], [0.45, 5.08, 23.96], [-12.07, 9.16, 37.56], [1.67, 4.48, 36.25], [-10.01, 10.33, 36.24], [-7.98, 11.51, 34.93], [-11.2, 10.92, 33.88], [0.81, 2.72, 32.54], [-10.91, 8.58, 32.54], [-8.86, 9.75, 31.2], [-12.08, 9.17, 30.14], [1.7, 4.47, 28.78], [-10.02, 10.33, 28.81], [-7.98, 11.51, 27.49], [-11.15, 10.92, 26.4], [0.85, 2.74, 25.12], [-10.9, 8.6, 25.07], [-8.9, 9.88, 23.7]], "relaxed_positions_A": [[-8.79, 7.03, 7.24], [-10.54, 8.79, 8.22], [-10.55, 7.03, 10.33], [-8.79, 8.79, 10.33], [-8.79, 7.03, 12.45], [-10.54, 8.79, 13.34], [-8.79, 7.03, 15.27], [-10.54, 8.79, 16.16], [-10.54, 7.03, 18.3], [-8.78, 8.79, 18.32], [-8.78, 7.05, 20.42], [-10.6, 8.74, 21.39], [-8.79, 10.55, 7.24], [-10.54, 12.3, 8.22], [-10.55, 10.55, 10.33], [-8.79, 12.3, 10.33], [-8.79, 10.54, 12.45], [-10.54, 12.3, 13.34], [-8.79, 10.54, 15.27], [-10.54, 12.3, 16.16], [-10.54, 10.54, 18.31], [-8.78, 12.29, 18.32], [-8.82, 10.53, 20.48], [-10.57, 12.31, 21.45], [-5.27, 3.52, 7.24], [-7.03, 5.27, 8.22], [-3.52, 10.55, 10.33], [-5.27, 5.27, 10.33], [-5.27, 3.51, 12.45], [-7.03, 5.27, 13.34], [-5.27, 3.51, 15.27], [-7.03, 5.27, 16.16], [-7.02, 3.52, 18.31], [-5.27, 5.28, 18.33], [-5.26, 3.54, 20.48], [-7.07, 5.29, 21.45], [-5.27, 7.03, 7.24], [-7.03, 8.79, 8.22], [-7.03, 7.03, 10.33], [-5.27, 8.79, 10.33], [-5.27, 7.03, 12.45], [-7.03, 8.79, 13.34], [-5.27, 7.03, 15.27], [-7.03, 8.79, 16.16], [-7.02, 7.03, 18.31], [-5.27, 8.79, 18.32], [-5.27, 7.03, 20.46], [-7.02, 8.78, 21.43], [-5.27, 10.55, 7.24], [-10.54, 5.27, 8.22], [-7.03, 10.55, 10.33], [-8.79, 5.27, 10.33], [-5.27, 10.54, 12.45], [-7.03, 12.3, 13.34], [-5.27, 10.54, 15.27], [-7.03, 12.3, 16.16], [-7.03, 10.54, 18.32], [-8.78, 5.27, 18.32], [-5.26, 10.54, 20.43], [-10.55, 5.29, 21.4], [-1.76, 3.52, 7.24], [-3.51, 5.27, 8.22], [-3.52, 3.52, 10.33], [-1.76, 5.27, 10.33], [-1.76, 3.51, 12.45], [-3.51, 5.27, 13.34], [-1.76, 3.51, 15.27], [-3.51, 5.27, 16.16], [-3.52, 3.52, 18.31], [-1.76, 5.28, 18.31], [-1.79, 3.51, 20.41], [-3.46, 5.3, 21.44], [-1.76, 7.03, 7.24], [-3.51, 8.79, 8.22], [-3.52, 7.03, 10.33], [-1.76, 8.79, 10.33], [-1.76, 7.03, 12.45], [-3.51, 8.79, 13.34], [-1.76, 7.03, 15.27], [-3.51, 8.79, 16.16], [-3.52, 7.03, 18.31], [-1.76, 8.8, 18.31], [-1.76, 7.05, 20.41], [-3.5, 8.8, 21.35], [-12.3, 7.03, 7.24], [0.0, 1.76, 8.22], [3.51, 7.03, 10.33], [-12.3, 8.79, 10.33], [-12.3, 7.03, 12.45], [0.0, 1.76, 13.34], [-12.3, 7.03, 15.27], [0.0, 1.76, 16.16], [3.51, 7.03, 18.29], [-12.3, 8.79, 18.31], [-12.33, 7.02, 20.4], [-0.01, 1.76, 21.39], [1.76, 3.52, 7.24], [0.0, 5.27, 8.22], [-0.0, 3.52, 10.33], [1.76, 5.27, 10.33], [1.76, 3.51, 12.45], [0.0, 5.27, 13.34], [1.76, 3.51, 15.27], [0.0, 5.27, 16.16], [-0.0, 3.52, 18.31], [1.76, 5.27, 18.3], [-12.27, 10.54, 20.41], [0.01, 5.27, 21.38], [1.76, 7.03, 7.24], [-3.51, 1.76, 8.22], [-0.0, 7.03, 10.33], [-1.76, 1.76, 10.33], [1.76, 7.03, 12.45], [-3.51, 1.76, 13.34], [1.76, 7.03, 15.27], [-3.51, 1.76, 16.16], [-0.01, 7.03, 18.3], [-1.76, 1.76, 18.3], [1.77, 7.03, 20.39], [0.02, 8.77, 21.43], [-5.62, 10.32, 37.62], [-9.45, 5.65, 36.3], [-7.08, 4.46, 36.3], [-5.04, 5.64, 34.99], [-8.26, 5.06, 33.94], [-6.8, 10.91, 32.6], [-4.46, 9.74, 32.6], [-5.92, 3.89, 31.25], [-5.63, 10.33, 30.19], [-9.45, 5.66, 28.84], [-7.1, 4.48, 28.82], [-5.05, 5.64, 27.5], [-8.36, 5.11, 26.45], [-6.83, 10.79, 25.2], [-4.38, 9.9, 25.09], [-5.64, 3.69, 23.76], [-0.94, 7.98, 37.62], [-4.76, 3.3, 36.3], [-2.39, 2.12, 36.3], [-0.35, 3.3, 34.99], [-3.58, 2.71, 33.94], [-2.11, 8.57, 32.6], [0.23, 7.4, 32.6], [-1.23, 1.54, 31.25], [-0.94, 7.99, 30.19], [-4.76, 3.3, 28.83], [-2.42, 2.13, 28.81], [-0.37, 3.3, 27.51], [-3.72, 2.74, 26.4], [-2.25, 8.35, 25.09], [0.22, 7.46, 25.16], [-1.13, 1.5, 23.93], [-10.31, 12.67, 37.62], [-0.08, 0.96, 36.3], [-11.76, 6.8, 36.3], [-9.73, 7.98, 34.99], [-12.95, 7.4, 33.94], [2.58, 6.23, 32.6], [-9.14, 12.09, 32.6], [-10.61, 6.23, 31.25], [-10.31, 12.67, 30.19], [-0.08, 0.96, 28.85], [-11.78, 6.84, 28.81], [-9.7, 8.0, 27.47], [-13.0, 7.48, 26.45], [2.56, 6.17, 25.11], [-9.08, 12.22, 25.16], [-10.4, 6.14, 23.97], [-7.38, 6.81, 37.62], [-7.69, 9.16, 36.3], [-5.32, 7.98, 36.3], [-3.28, 9.15, 34.99], [-6.51, 8.57, 33.94], [-8.55, 7.4, 32.6], [-6.21, 6.23, 32.6], [-4.16, 7.4, 31.25], [-7.38, 6.82, 30.19], [-7.67, 9.15, 28.82], [-5.33, 7.98, 28.84], [-3.29, 9.16, 27.48], [-6.4, 8.49, 26.41], [-8.45, 7.56, 25.05], [-6.32, 6.01, 25.12], [-4.52, 7.51, 23.81], [-2.69, 4.47, 37.62], [-3.01, 6.82, 36.3], [-0.63, 5.63, 36.3], [1.4, 6.81, 34.99], [-1.82, 6.23, 33.94], [-3.87, 5.06, 32.6], [-1.53, 3.88, 32.6], [0.52, 5.06, 31.25], [-2.7, 4.47, 30.19], [-2.98, 6.81, 28.83], [-0.62, 5.65, 28.86], [1.42, 6.82, 27.5], [-1.76, 6.16, 26.47], [-3.82, 5.18, 25.14], [-1.61, 3.79, 25.13], [0.38, 5.11, 23.98], [-12.07, 9.15, 37.62], [1.68, 4.47, 36.3], [-10.01, 10.32, 36.3], [-7.97, 11.5, 34.99], [-11.19, 10.91, 33.94], [0.82, 2.71, 32.6], [-10.9, 8.57, 32.6], [-8.85, 9.74, 31.25], [-12.07, 9.16, 30.19], [1.71, 4.46, 28.8], [-10.01, 10.32, 28.85], [-7.99, 11.5, 27.53], [-11.08, 10.9, 26.43], [0.88, 2.79, 25.15], [-10.91, 8.56, 25.11], [-8.94, 9.92, 23.75]], "largest_force_eV_per_A": 0.015}, "notes_on_the_results": {"warnings": ["HfSiS has few states at its Fermi level, which its faces, strain or doping can therefore move, and it's calculated without spin–orbit coupling."]}, "run_times": ["structure search with the learned potential PET-MAD and D3 (216 atoms): 234 s on 16 vCPUs (AMD EPYC).", "r²SCAN+rVV10 relaxation of a slab in our DFT code, 3 runs (96 to 216 atoms): 51 to 969 s each on 16 vCPUs (AMD EPYC, Intel Xeon).", "r²SCAN+rVV10 single point of a slab in our DFT code (216 atoms): 367 s on 60 vCPUs (AMD EPYC).", "r²SCAN+rVV10 single point of a slab in our DFT code, 2 runs (96 to 120 atoms): 59 to 279 s each on 16 vCPUs (AMD EPYC, Intel Xeon)."]}